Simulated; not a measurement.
{"material": "amorphous Hf₆₇Y₂₂Lu₁₁ oxide", "family": "amorphous high-κ oxides", "design": {"base": "Hf", "second": "Y", "second_percent": 22, "third": "Lu", "third_percent": 11, "fourth": null, "fourth_percent": 0, "nitrogen": 0}, "nominal_atomic_percent": {"Hf": 23.63, "Lu": 3.88, "O": 64.73, "Y": 7.76}, "method": "One cell of this glass, which learned potentials quenched from the melt and DFT then relaxed. One cell's values scatter about the glass's. Springs kept the hot anions from pairing. So fast a quench leaves more disorder than a real glass has, and the composition may really crystallise or unmix. VASP then calculated the cells in r²SCAN+rVV10 at one k-point, without spin. A cell counts as relaxed if no force is over 0.15 eV/Å. A learned potential proposes how the ions follow a strain or a field, and directions in which it slides are pinned. That can leave one cell's modulus a fifth too high. The moduli are Voigt's averages, an upper bound. Neighbours are counted within 1.32 times the cation's usual distance to its three nearest anions, and their means are over the cations. The mean bond length averages each kind of bond's median. The formation energy is from the elements' crystals and molecules, whose runs had their own cutoff and k-meshes, with no correction. The electrons' responses are plain r²SCAN's. The spectrum is of independent electrons on a finer mesh, with the empty bands raised by HSE06's shift. Tauc's line is fitted where α is 30,000 to 200,000 per cm, and no gap is given where it ends well below the cells' lowest transitions. The index is at 633 nm, from ε∞ in a finite field, with that spectrum's dispersion.", "check_against_measurements": {"summary": "Against measurements on dense films and bulk glasses of oxides and oxynitrides, this method's mean error, and its root-mean-square error in a change, were: density 1% low and 5% (45 cases); Young's modulus 18% low and 21% (29 cases); index 1% high and 3% (34 cases); dielectric constant κ 3% low and 37% (76 cases); Tauc gap 13% low and 23% (31 cases, and 1 with no value). Over amorphous materials of all sorts, they were 1% high and 2% for 50 bond lengths, and 1% high and 13% for 53 coordination numbers. No formation energy or thermal conductivity was compared.", "properties": {"density": {"bar": "met", "least_change_taken_as_resolved": "12%"}, "Young's modulus": {"bar": "missed, with an error in a change of 21% (23% among films), against a bar of 11% and 64% for predicting no change", "least_change_taken_as_resolved": "26%"}, "refractive index": {"bar": "missed, with an error in a change of 4.1% among films, against a bar of 3.5% and 19% for predicting no change", "least_change_taken_as_resolved": "7%"}, "dielectric constant κ": {"bar": "missed, with an error in a change of 37% (45% among films), against a bar of 15% and 90% for predicting no change", "least_change_taken_as_resolved": "57%"}, "Tauc gap": {"bar": "missed, with an error in a change of 23%, against a bar of 9% and 39% for predicting no change", "least_change_taken_as_resolved": "26%"}, "mean bond length": {"bar": "missed, with an error in a change of 2.7% among films, against a bar of 2% and 22% for predicting no change", "least_change_taken_as_resolved": "4%"}, "mean coordination number": {"bar": "missed, with an error in a change of 13% (15% among films), against a bar of 10% and 69% for predicting no change", "least_change_taken_as_resolved": "17%"}}}, "atoms_in_the_cell": {"Hf": 24, "Lu": 4, "O": 66, "Y": 8}, "density_g_per_cm3": 8.37, "youngs_modulus_gpa": 137.298, "mean_coordination": 6.361, "mean_bond_length_angstrom": 2.164, "formation_energy_ev_per_atom": -3.77, "static_dielectric_constant": 17.344, "refractive_index": 2.033, "tauc_gap_ev": 5.488, "bulk_modulus_gpa": 126.528, "shear_modulus_gpa": 52.04, "electronic_dielectric_constant": 4.017, "hse06_gap_between_levels_at_gamma_ev": 5.397, "failures": [], "structure_from_the_learned_potential": {"cubic_cell_side_angstrom": 11.051, "positions_angstrom": {"Hf": [[5.829, 3.73, 8.739], [7.97, 9.654, 7.75], [4.748, 5.622, 0.447], [1.492, 5.024, 1.494], [5.035, 6.141, 5.757], [3.935, 3.901, 3.943], [0.107, 2.37, 10.067], [1.18, 2.325, 3.854], [0.802, 9.202, 4.213], [10.146, 10.179, 10.079], [6.475, 1.214, 3.228], [3.326, 0.273, 3.971], [2.954, 9.225, 7.158], [5.819, 9.544, 5.251], [5.257, 7.367, 8.729], [7.408, 0.697, 0.168], [10.136, 7.187, 1.162], [2.265, 7.746, 10.42], [10.948, 4.268, 7.321], [6.636, 6.135, 3.032], [7.955, 3.896, 4.988], [4.154, 2.249, 0.946], [8.505, 1.873, 8.671], [8.388, 6.194, 9.587]], "Lu": [[9.984, 0.254, 2.191], [6.331, 1.447, 6.464], [2.082, 10.693, 0.819], [0.022, 7.657, 7.311]], "O": [[10.879, 5.719, 2.39], [8.991, 2.1, 10.749], [3.335, 0.996, 10.69], [3.809, 6.453, 9.82], [4.604, 7.853, 6.754], [1.195, 9.169, 6.202], [9.143, 5.535, 0.278], [8.166, 10.859, 9.434], [9.736, 4.393, 5.654], [10.501, 0.794, 8.901], [3.585, 3.987, 1.779], [8.789, 10.255, 0.718], [5.995, 10.364, 11.022], [9.876, 9.21, 8.227], [7.376, 3.172, 7.224], [8.147, 7.379, 2.289], [7.237, 7.949, 8.529], [9.857, 3.348, 8.76], [6.853, 5.577, 5.161], [2.312, 9.868, 2.854], [0.867, 3.516, 0.465], [2.241, 1.519, 2.319], [4.731, 2.288, 7.702], [10.368, 1.988, 3.466], [3.117, 2.173, 4.828], [10.378, 7.735, 5.074], [5.783, 7.781, 4.296], [5.996, 10.469, 7.262], [3.001, 6.382, 1.216], [5.761, 3.07, 3.995], [9.834, 5.988, 8.22], [0.143, 0.625, 0.375], [6.324, 6.688, 10.406], [9.065, 7.97, 10.617], [6.57, 1.722, 9.434], [4.591, 0.747, 2.42], [2.988, 0.091, 7.661], [3.704, 9.606, 5.094], [6.932, 10.201, 3.576], [3.243, 8.912, 0.627], [6.165, 2.128, 1.114], [4.171, 9.056, 8.994], [10.619, 8.785, 2.402], [9.984, 10.402, 4.234], [0.829, 9.293, 10.59], [1.857, 7.985, 8.401], [7.862, 1.85, 4.795], [1.302, 0.342, 4.637], [4.578, 5.787, 3.687], [8.423, 0.64, 7.022], [6.271, 4.869, 1.52], [1.737, 4.27, 3.526], [8.148, 1.279, 2.087], [7.706, 8.978, 5.903], [5.277, 0.509, 4.886], [5.546, 5.531, 7.742], [5.49, 7.315, 1.669], [8.172, 4.585, 3.157], [3.788, 4.596, 5.815], [0.758, 6.581, 0.135], [7.455, 4.354, 9.74], [1.819, 7.436, 3.897], [1.315, 3.158, 8.572], [4.672, 3.772, 10.429], [0.597, 2.652, 5.986], [0.959, 5.765, 6.627]], "Y": [[2.607, 2.186, 7.076], [3.613, 7.958, 2.709], [7.015, 8.512, 0.574], [0.373, 5.892, 4.517], [8.082, 3.777, 1.018], [8.683, 8.697, 3.992], [4.759, 0.112, 9.18], [9.995, 1.051, 5.509]]}}, "structure_relaxed_by_dft": {"cubic_cell_side_angstrom": 11.023, "positions_angstrom": {"Hf": [[5.813, 3.728, 8.723], [7.94, 9.643, 7.746], [4.741, 5.619, 0.458], [1.492, 5.01, 1.493], [5.031, 6.116, 5.762], [3.914, 3.9, 3.947], [0.112, 2.354, 10.038], [1.167, 2.325, 3.849], [0.793, 9.172, 4.187], [10.112, 10.143, 10.054], [6.452, 1.222, 3.204], [3.311, 0.273, 3.948], [2.952, 9.192, 7.123], [5.81, 9.508, 5.231], [5.243, 7.356, 8.715], [7.381, 0.717, 0.162], [10.12, 7.154, 1.145], [2.264, 7.713, 10.391], [10.946, 4.275, 7.324], [6.637, 6.09, 3.045], [7.943, 3.859, 4.995], [4.117, 2.264, 0.926], [8.491, 1.897, 8.643], [8.357, 6.188, 9.553]], "Lu": [[9.966, 0.259, 2.19], [6.304, 1.438, 6.444], [2.081, 10.668, 0.808], [0.019, 7.642, 7.274]], "O": [[10.844, 5.693, 2.381], [8.975, 2.095, 10.719], [3.298, 1.023, 10.627], [3.801, 6.425, 9.793], [4.601, 7.844, 6.73], [1.195, 9.149, 6.17], [9.125, 5.528, 0.265], [8.155, 10.852, 9.413], [9.727, 4.365, 5.657], [10.481, 0.798, 8.854], [3.578, 3.995, 1.785], [8.742, 10.232, 0.725], [5.973, 10.344, 10.971], [9.849, 9.198, 8.206], [7.365, 3.185, 7.196], [8.147, 7.321, 2.285], [7.23, 7.904, 8.487], [9.843, 3.361, 8.755], [6.837, 5.521, 5.166], [2.288, 9.842, 2.836], [0.866, 3.489, 0.483], [2.218, 1.512, 2.301], [4.715, 2.294, 7.697], [10.325, 2.0, 3.466], [3.105, 2.162, 4.806], [10.336, 7.698, 5.065], [5.871, 7.729, 4.316], [5.963, 10.433, 7.242], [2.992, 6.374, 1.215], [5.748, 3.066, 4.013], [9.816, 5.971, 8.196], [0.134, 0.619, 0.356], [6.307, 6.688, 10.395], [9.04, 7.964, 10.585], [6.554, 1.731, 9.394], [4.561, 0.762, 2.394], [2.988, 0.099, 7.591], [3.696, 9.534, 5.03], [6.882, 10.161, 3.516], [3.255, 8.886, 0.615], [6.132, 2.131, 1.104], [4.14, 9.037, 8.962], [10.581, 8.76, 2.396], [9.954, 10.37, 4.234], [0.808, 9.235, 10.588], [1.854, 7.962, 8.375], [7.84, 1.819, 4.779], [1.286, 0.343, 4.615], [4.556, 5.79, 3.705], [8.391, 0.645, 7.008], [6.262, 4.847, 1.517], [1.742, 4.263, 3.532], [8.129, 1.301, 2.079], [7.707, 9.005, 5.886], [5.247, 0.499, 4.856], [5.54, 5.528, 7.736], [5.479, 7.285, 1.697], [8.169, 4.559, 3.163], [3.773, 4.568, 5.829], [0.762, 6.524, 0.121], [7.44, 4.344, 9.717], [1.79, 7.397, 3.868], [1.322, 3.168, 8.559], [4.653, 3.766, 10.408], [0.605, 2.646, 5.975], [0.987, 5.753, 6.602]], "Y": [[2.609, 2.209, 7.055], [3.596, 7.937, 2.715], [6.993, 8.507, 0.615], [0.339, 5.848, 4.505], [8.083, 3.773, 1.03], [8.651, 8.659, 3.984], [4.73, 0.126, 9.147], [9.978, 1.04, 5.516]]}}, "run_times": ["melt and quench on the learned potential PET-MAD-S 1.6 (with VASP's single points, to correct its pressure), 6 runs (102 atoms): 6,672 to 14,063 s each on 4 vCPUs (AMD EPYC).", "r²SCAN+rVV10 relaxation in VASP, 6 runs (102 atoms): 569 to 4,562 s each on 16 vCPUs (AMD EPYC, Intel Xeon).", "r²SCAN response to a field in VASP, 4 runs (102 atoms): 1,352 to 2,580 s each on 16 vCPUs (AMD EPYC, Intel Xeon).", "r²SCAN+rVV10 force constants in VASP, 4 runs (102 atoms): 826 to 1,081 s each on 16 vCPUs (AMD EPYC, Intel Xeon).", "r²SCAN+rVV10 elastic constants in VASP, 6 runs (102 atoms): 1,476 to 2,511 s each on 16 vCPUs (AMD EPYC, Intel Xeon).", "HSE06 levels in VASP, 4 runs (102 atoms): 399 to 500 s each on 16 vCPUs (AMD EPYC).", "r²SCAN optical spectrum in VASP, 4 runs (102 atoms): 662 to 1,183 s each on 16 vCPUs (AMD EPYC, Intel Xeon)."]}